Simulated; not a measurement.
{"formula": "Au2Be", "space_group": "I4/mmm", "property": "plasma frequency and Fermi velocity", "method": {"name": "r²SCAN", "program": "The DFT code and BoltzTraP2 26.3.1", "known_error": "In our tests on 28 metals, its plasma frequencies missed the measured ones by 13% in the median and were mostly too high, most of all in the magnets Fe and FeSn, at 1.7 and 2.6 times the measured."}, "notes": ["BoltzTraP2 interpolated the bands from 1066 irreducible k-points. The sums over the Fermi surface are at 300 K, without spin–orbit coupling. The plasma frequency is Drude's, unscreened. All electrons are taken to have one mean free path λ, which isn't calculated. Correlations that make electrons heavier are left out."], "caution": "The crystal's structure or ground state is in some doubt; see the notes after the results.", "values": {"plasma_frequency_eV": 8.56, "rms_fermi_velocity_1e5_m_per_s": 12.9, "resistivity_times_mean_free_path_1e-16_ohm_m2": 8.86, "lowest_plasma_frequency_eV": 8.45, "highest_plasma_frequency_eV": 8.79, "resistivity_times_mean_free_path_along_best_axis_1e-16_ohm_m2": 8.75, "resistivity_times_mean_free_path_along_worst_axis_1e-16_ohm_m2": 8.91}, "structure": {"cell": {"a": 2.899, "c": 10.239}, "sites": [["Au", "4e", 0, 0, 0.3582], ["Be", "2a", 0, 0, 0]], "relaxed_in": "r²SCAN", "starting_structure": "a calculated one from the Materials Project"}, "ground_state": {"method": "r²SCAN", "program": "dft", "energy_above_hull_meV_per_atom": 0, "magnetic_order": "none"}, "notes_on_the_results": {"notes": ["The plasma frequency is 8.45 eV in the ab plane and 8.79 along c, with a root mean square of 8.56.", "The resistivity times λ is 8.91 × 10⁻¹⁶ Ω m² in the ab plane and 8.75 along c, with a harmonic mean of 8.86.", "The remaining notes are on the crystal's structure and ground state.", "Learned potentials relaxed some other structures of this formula and put them higher, and DFT didn't calculate them, so one may still be lower."]}, "run_times": {"this_property": ["r²SCAN single point with band energies, 5 runs (3 atoms, 1,125 k-points): from 6 s (bands at 161 k-points) to 9 s (bands at 1,066 k-points) on 4 vCPUs (AMD EPYC), summing to 36 s.", "BoltzTraP2, band interpolation and Boltzmann transport, 3 runs (3 atoms, 3 bands): from 6 s (161 irreducible k-points) to 10 s (1,066 irreducible k-points) on 4 vCPUs (Intel Xeon), summing to 24 s.", "Together these used 4.0 vCPU-minutes."]}}